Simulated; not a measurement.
{"material": "NbRh₃ on Ge(110)", "family": "metallic compounds on silicon and germanium", "design": {"semiconductor": "Ge", "face": "(110)", "contact": "NbRh3"}, "name": "NbRh₃ on Ge(110)", "semiconductor": "Ge", "semiconductor_face": "(110)", "contact": "NbRh3", "contact_structure": "relaxed from COD 1539040", "contact_space_group": "Pm-3m", "spin": "none, so any magnetic order is left out", "terminating_element": null, "segregated_element": null, "method": "Periodic cells of alternating semiconductor and contact, each with two interfaces and its own orientation of the contact, which takes the strain. The learned potential PET-MAD chose each cell's endings and arrangement. Our DFT code then relaxed all but the semiconductor's middle in r²SCAN (PAW, 480 eV). A barrier joins r²SCAN's Fermi level to the bulk's HSE06 band edges through the electrostatic potential in that middle, with spin–orbit coupling in the valence edge. It and the interface energy are means of the cell's two interfaces. The interface energy is against the bulk semiconductor and the strained contact, whose strain energy is the learned potential's, at the chemical potentials given, which are in the middle of any range that is left free, and against the pure element for any added atoms. That with no reservoir has each cell at the potentials that favour it least, of those that the two crystals allow. A relaxation has settled once its forces are under 0.12 eV/Å and the next step promises under 0.03 eV, or once they are under 0.35 eV/Å and two steps have gained under 0.03 eV.", "check_against_measurements": {"summary": "This method failed its comparison with measurements on such contacts. Against published barriers of 12 compound contacts on Si and Ge, half of them sputtered nitrides and most with one reading, it was 0.30 eV off (root mean square). The difference between two contacts was 0.36 eV off, which is worse than the 0.26 eV of predicting none, and had the right sign in only 7 of 18 pairs that differ by 0.2 eV or more. Three of the nitrides, including the worst miss, had an amorphous layer at the interface, which the calculation lacks, but it fails without them too. SiGe and interface energies are unchecked. So these values are this method's, and aren't known to be a real contact's.", "properties": {}}, "known_limit": "In the comparison with measurements, six of the seven contacts on Ge whose electron barriers were calculated under 0.35 eV measure 0.49 to 0.60 eV. So a low calculated electron barrier on Ge, or a high one for holes, is probably not a real contact's.", "notes": ["every interface is clean and at 0 K; the search lets the outer 3 to 4 Å of each crystal mix, which for a reactive metal can take up most or all of the contact, as that may be only 11 Å thick", "the search is short and can miss the lowest arrangement, and the barriers have no image lowering or band bending", "the k-mesh is shifted to leave out the zone's centre, so states at a band's very edge aren't sampled; a negative barrier means that the Fermi level lies in the band, and its size is rough", "VASP supplied the band edges' small steps from the k-mesh to the true extrema, and the spin–orbit shift"], "caution": "Some of these results are doubtful; see the notes after them.", "electron_barrier_eV": 0.59, "hole_barrier_eV": 0.06, "hse06_band_gap_eV": 0.65, "interface_energy_J_per_m2": 0.16, "interface_energy_with_no_reservoir_J_per_m2": 0.57, "values_are": "means over the cells", "cells_without_a_result": 0, "barrier_standard_error_eV": 0.07, "barrier_standard_error_is": "from the difference between a cell's two interfaces", "chemical_potentials_against_the_elements_eV": {"Ge": 0.0, "Nb": -1.15, "Rh": -0.38}, "cells": [{"contact_face": "(100)", "contact_strains_percent": [3.8, -2.1], "area_angstrom2": 91.1, "formula": "Ge106Nb18Rh67", "electron_barrier_eV": 0.52, "hole_barrier_eV": 0.13, "interface_energy_J_per_m2": 0.3, "rough_electron_barriers_at_the_semiconductors_upper_and_lower_faces_from_the_field_in_its_middle_eV": [0.65, 0.39], "k_mesh": [4, 2, 1], "largest_force_eV_per_angstrom": 0.041, "relaxation_settled": true, "thickest_mixed_layer_angstrom": 2.3, "contact_atoms": 85, "contact_atoms_over_3.6_angstrom_from_the_semiconductors": 44, "structure_from_the_learned_potential": {"lattice_angstrom": [[8.027, 0.0, 0.0], [0.0, 11.351, 0.0], [3.209, 3.396, 39.391]], "species": ["Rh", "Rh", "Rh", "Rh", "Rh", "Nb", "Nb", "Nb", "Nb", "Nb", "Nb", "Rh", "Rh", "Rh", "Rh", "Rh", "Rh", "Rh", "Rh", "Rh", "Rh", "Rh", "Rh", "Rh", "Ge", "Ge", "Ge", "Ge", "Ge", "Ge", "Ge", "Ge", "Ge", "Rh", "Ge", "Ge", "Ge", "Ge", "Ge", "Ge", "Ge", "Ge", "Ge", "Ge", "Ge", "Ge", "Ge", "Ge", "Ge", "Ge", "Ge", "Ge", "Ge", "Ge", "Ge", "Ge", "Ge", "Ge", "Ge", "Ge", "Ge", "Ge", "Ge", "Ge", "Ge", "Ge", "Ge", "Ge", "Ge", "Ge", "Ge", "Ge", "Ge", "Ge", "Ge", "Ge", "Ge", "Ge", "Ge", "Ge", "Ge", "Ge", "Ge", "Ge", "Ge", "Ge", "Ge", "Ge", "Ge", "Ge", "Ge", "Ge", "Ge", "Ge", "Ge", "Ge", "Ge", "Ge", "Ge", "Ge", "Ge", "Ge", "Ge", "Ge", "Ge", "Ge", "Ge", "Ge", "Ge", "Ge", "Ge", "Ge", "Ge", "Ge", "Ge", "Ge", "Ge", "Ge", "Ge", "Ge", "Ge", "Ge", "Rh", "Ge", "Ge", "Ge", "Ge", "Ge", "Ge", "Ge", "Ge", "Rh", "Rh", "Rh", "Rh", "Rh", "Rh", "Rh", "Rh", "Ge", "Rh", "Rh", "Rh", "Nb", "Nb", "Nb", "Nb", "Rh", "Rh", "Rh", "Rh", "Nb", "Nb", "Rh", "Rh", "Rh", "Rh", "Rh", "Rh", "Rh", "Rh", "Rh", "Rh", "Rh", "Rh", "Rh", "Rh", "Nb", "Nb", "Nb", "Nb", "Nb", "Nb", "Rh", "Rh", "Rh", "Rh", "Rh", "Rh", "Rh", "Rh", "Rh", "Rh", "Rh", "Rh", "Rh", "Rh", "Rh", "Rh", "Rh", "Rh"], "cartesian_positions_angstrom": [[0.834, 8.11, -15.912], [4.848, 8.136, -15.897], [4.78, 4.276, -15.888], [4.792, 0.53, -15.86], [0.775, 4.255, -15.858], [6.858, 9.966, -15.868], [6.817, 6.212, -15.874], [2.795, 9.974, -15.857], [2.808, 6.192, -15.86], [2.78, 2.438, -15.845], [6.801, 2.451, -15.841], [0.815, 0.554, -15.805], [4.81, 6.206, -14.074], [0.808, 6.216, -14.063], [6.802, 0.511, -13.974], [4.836, 9.989, -13.938], [6.872, 8.093, -13.953], [2.868, 8.089, -13.942], [4.784, 2.426, -13.917], [6.772, 4.353, -13.913], [2.833, 0.515, -13.877], [0.835, 9.905, -13.872], [2.756, 4.307, -13.869], [0.762, 2.466, -13.679], [0.757, 0.416, -12.416], [4.964, 7.898, -12.394], [0.965, 7.918, -12.368], [4.68, 4.557, -12.349], [0.669, 4.572, -12.338], [6.664, 2.469, -12.296], [3.029, 9.985, -12.187], [2.885, 2.354, -12.176], [6.666, 10.043, -12.17], [4.911, 0.533, -11.944], [5.93, 7.074, -10.168], [1.898, 7.076, -10.149], [3.981, 5.587, -10.128], [7.997, 5.566, -10.125], [6.161, 1.52, -10.071], [3.765, 11.162, -9.98], [0.16, 0.188, -9.977], [2.15, 1.612, -9.848], [6.062, 8.467, -8.101], [2.009, 8.451, -8.074], [0.045, 9.929, -8.073], [7.984, 4.275, -8.032], [5.984, 2.852, -8.026], [4.021, 4.314, -8.03], [4.037, 9.837, -7.981], [2.022, 2.967, -7.894], [6.02, 7.095, -6.02], [6.02, 1.419, -6.02], [2.007, 7.095, -6.02], [2.007, 1.419, -6.02], [0.0, 0.0, -6.02], [0.0, 5.676, -6.02], [4.013, 0.0, -6.02], [4.013, 5.676, -6.02], [0.0, 9.932, -4.013], [0.0, 4.257, -4.013], [4.013, 9.932, -4.013], [4.013, 4.257, -4.013], [2.007, 2.838, -4.013], [2.007, 8.514, -4.013], [6.02, 2.838, -4.013], [6.02, 8.514, -4.013], [2.007, 1.419, -2.007], [2.007, 7.095, -2.007], [6.02, 1.419, -2.007], [6.02, 7.095, -2.007], [4.013, 5.676, -2.007], [4.013, 0.0, -2.007], [0.0, 5.676, -2.007], [0.0, 0.0, -2.007], [4.013, 4.257, 0.0], [4.013, 9.932, 0.0], [0.0, 4.257, 0.0], [0.0, 9.932, 0.0], [6.02, 8.514, 0.0], [6.02, 2.838, 0.0], [2.007, 8.514, 0.0], [2.007, 2.838, 0.0], [6.02, 7.095, 2.007], [6.02, 1.419, 2.007], [2.007, 7.095, 2.007], [2.007, 1.419, 2.007], [0.0, 0.0, 2.007], [0.0, 5.676, 2.007], [4.013, 0.0, 2.007], [4.013, 5.676, 2.007], [0.0, 9.932, 4.013], [0.0, 4.257, 4.013], [4.013, 9.932, 4.013], [4.013, 4.257, 4.013], [2.007, 2.838, 4.013], [2.007, 8.514, 4.013], [6.02, 2.838, 4.013], [6.02, 8.514, 4.013], [2.007, 1.419, 6.02], [2.007, 7.095, 6.02], [6.02, 1.419, 6.02], [6.02, 7.095, 6.02], [4.013, 5.676, 6.02], [4.013, 0.0, 6.02], [0.0, 5.676, 6.02], [0.0, 0.0, 6.02], [2.003, 2.901, 7.946], [6.018, 2.937, 7.956], [0.006, 9.851, 8.004], [4.006, 9.85, 8.003], [0.02, 4.296, 8.025], [3.988, 4.293, 8.023], [6.019, 8.412, 8.125], [2.005, 8.426, 8.132], [2.009, 1.436, 9.853], [6.023, 1.457, 9.852], [4.022, 0.048, 9.912], [8.023, 0.048, 9.913], [3.901, 5.471, 10.177], [0.117, 5.474, 10.18], [6.019, 6.972, 10.216], [2.013, 8.225, 10.662], [2.012, 6.048, 11.664], [7.772, 7.809, 12.129], [4.274, 7.806, 12.133], [2.005, 2.05, 12.224], [6.019, 2.04, 12.233], [4.045, 4.205, 12.307], [7.996, 4.208, 12.309], [4.013, 11.15, 12.359], [8.024, 11.149, 12.362], [8.009, 2.033, 13.642], [4.03, 2.031, 13.642], [2.007, 3.966, 13.8], [6.018, 0.038, 13.819], [2.006, 0.111, 13.82], [6.02, 4.029, 13.832], [3.897, 5.985, 13.91], [0.126, 5.993, 13.908], [2.014, 7.687, 13.938], [0.117, 9.436, 13.98], [3.9, 9.44, 13.981], [6.022, 7.702, 14.012], [6.016, 2.034, 15.735], [2.002, 2.037, 15.736], [6.013, 5.828, 15.799], [6.014, 9.581, 15.807], [8.028, 3.915, 15.765], [4.011, 3.912, 15.766], [8.024, 0.171, 15.775], [4.015, 0.171, 15.777], [2.002, 5.754, 15.91], [2.002, 9.652, 15.92], [3.981, 7.694, 15.962], [0.024, 7.693, 15.962], [2.006, 3.888, 17.732], [2.007, 0.178, 17.739], [2.004, 7.702, 17.802], [6.02, 3.9, 17.718], [6.02, 0.166, 17.724], [6.017, 7.705, 17.779], [4.016, 2.036, 17.709], [4.018, 9.634, 17.773], [4.014, 5.775, 17.774], [8.022, 2.037, 17.707], [8.016, 9.632, 17.771], [8.019, 5.776, 17.775], [2.002, 2.041, 19.694], [2.002, 9.611, 19.679], [1.999, 5.795, 19.682], [6.02, 2.037, 19.656], [6.015, 9.613, 19.68], [6.011, 5.796, 19.681], [4.011, 3.902, 19.673], [4.015, 0.171, 19.676], [4.014, 7.696, 19.681], [8.022, 3.902, 19.671], [8.025, 0.168, 19.667], [8.013, 7.701, 19.681], [2.008, 3.928, 21.612], [2.017, 0.15, 21.579], [1.996, 7.692, 21.592], [6.015, 3.925, 21.605], [6.032, 0.153, 21.588], [6.007, 7.691, 21.595], [4.021, 2.055, 21.607], [4.012, 9.589, 21.583], [4.007, 5.797, 21.598], [8.025, 2.047, 21.595], [8.022, 9.602, 21.586], [8.015, 5.798, 21.595]]}, "structure_relaxed_in_r2scan": {"lattice_angstrom": [[8.027, 0.0, 0.0], [0.0, 11.351, 0.0], [3.239, 3.42, 39.403]], "species": ["Rh", "Rh", "Rh", "Rh", "Rh", "Nb", "Nb", "Nb", "Nb", "Nb", "Nb", "Rh", "Rh", "Rh", "Rh", "Rh", "Rh", "Rh", "Rh", "Rh", "Rh", "Rh", "Rh", "Rh", "Ge", "Ge", "Ge", "Ge", "Ge", "Ge", "Ge", "Ge", "Ge", "Rh", "Ge", "Ge", "Ge", "Ge", "Ge", "Ge", "Ge", "Ge", "Ge", "Ge", "Ge", "Ge", "Ge", "Ge", "Ge", "Ge", "Ge", "Ge", "Ge", "Ge", "Ge", "Ge", "Ge", "Ge", "Ge", "Ge", "Ge", "Ge", "Ge", "Ge", "Ge", "Ge", "Ge", "Ge", "Ge", "Ge", "Ge", "Ge", "Ge", "Ge", "Ge", "Ge", "Ge", "Ge", "Ge", "Ge", "Ge", "Ge", "Ge", "Ge", "Ge", "Ge", "Ge", "Ge", "Ge", "Ge", "Ge", "Ge", "Ge", "Ge", "Ge", "Ge", "Ge", "Ge", "Ge", "Ge", "Ge", "Ge", "Ge", "Ge", "Ge", "Ge", "Ge", "Ge", "Ge", "Ge", "Ge", "Ge", "Ge", "Ge", "Ge", "Ge", "Ge", "Ge", "Ge", "Ge", "Ge", "Ge", "Rh", "Ge", "Ge", "Ge", "Ge", "Ge", "Ge", "Ge", "Ge", "Rh", "Rh", "Rh", "Rh", "Rh", "Rh", "Rh", "Rh", "Ge", "Rh", "Rh", "Rh", "Nb", "Nb", "Nb", "Nb", "Rh", "Rh", "Rh", "Rh", "Nb", "Nb", "Rh", "Rh", "Rh", "Rh", "Rh", "Rh", "Rh", "Rh", "Rh", "Rh", "Rh", "Rh", "Rh", "Rh", "Nb", "Nb", "Nb", "Nb", "Nb", "Nb", "Rh", "Rh", "Rh", "Rh", "Rh", "Rh", "Rh", "Rh", "Rh", "Rh", "Rh", "Rh", "Rh", "Rh", "Rh", "Rh", "Rh", "Rh"], "cartesian_positions_angstrom": [[0.807, 8.101, -15.914], [4.814, 8.12, -15.904], [4.756, 4.245, -15.878], [4.75, 0.536, -15.862], [0.741, 4.245, -15.86], [6.822, 9.961, -15.88], [6.791, 6.181, -15.865], [2.758, 9.967, -15.884], [2.77, 6.179, -15.842], [2.762, 2.422, -15.858], [6.774, 2.447, -15.876], [0.798, 0.533, -15.809], [4.78, 6.192, -14.082], [0.774, 6.208, -14.06], [6.781, 0.529, -14.024], [4.789, 9.976, -13.988], [6.832, 8.056, -13.983], [2.841, 8.083, -13.95], [4.754, 2.408, -13.863], [6.742, 4.34, -13.929], [2.79, 0.493, -13.865], [0.795, 9.905, -13.875], [2.727, 4.306, -13.894], [0.726, 2.434, -13.67], [0.71, 0.39, -12.376], [4.943, 7.838, -12.399], [0.965, 7.879, -12.37], [4.64, 4.574, -12.363], [0.654, 4.573, -12.354], [6.648, 2.469, -12.269], [3.022, 9.992, -12.188], [2.865, 2.339, -12.207], [6.638, 10.003, -12.36], [5.01, 0.414, -11.903], [5.899, 7.061, -10.137], [1.869, 7.072, -10.121], [3.957, 5.573, -10.109], [7.979, 5.545, -10.118], [6.206, 1.527, -10.055], [3.78, 11.097, -9.984], [0.268, 0.333, -9.92], [2.304, 1.655, -9.839], [6.078, 8.483, -8.1], [2.001, 8.458, -8.063], [0.06, 9.963, -8.106], [7.972, 4.26, -8.027], [5.968, 2.846, -8.014], [4.021, 4.32, -8.007], [4.039, 9.82, -7.964], [2.03, 2.982, -7.878], [6.02, 7.095, -6.02], [6.02, 1.419, -6.02], [2.007, 7.095, -6.02], [2.007, 1.419, -6.02], [0.0, 0.0, -6.02], [0.0, 5.676, -6.02], [4.013, 0.0, -6.02], [4.013, 5.676, -6.02], [0.0, 9.932, -4.013], [0.0, 4.257, -4.013], [4.013, 9.932, -4.013], [4.013, 4.257, -4.013], [2.007, 2.838, -4.013], [2.007, 8.514, -4.013], [6.02, 2.838, -4.013], [6.02, 8.514, -4.013], [2.007, 1.419, -2.007], [2.007, 7.095, -2.007], [6.02, 1.419, -2.007], [6.02, 7.095, -2.007], [4.013, 5.676, -2.007], [4.013, 0.0, -2.007], [0.0, 5.676, -2.007], [0.0, 0.0, -2.007], [4.013, 4.257, 0.0], [4.013, 9.932, 0.0], [0.0, 4.257, 0.0], [0.0, 9.932, 0.0], [6.02, 8.514, 0.0], [6.02, 2.838, 0.0], [2.007, 8.514, 0.0], [2.007, 2.838, 0.0], [6.02, 7.095, 2.007], [6.02, 1.419, 2.007], [2.007, 7.095, 2.007], [2.007, 1.419, 2.007], [0.0, 0.0, 2.007], [0.0, 5.676, 2.007], [4.013, 0.0, 2.007], [4.013, 5.676, 2.007], [0.0, 9.932, 4.013], [0.0, 4.257, 4.013], [4.013, 9.932, 4.013], [4.013, 4.257, 4.013], [2.007, 2.838, 4.013], [2.007, 8.514, 4.013], [6.02, 2.838, 4.013], [6.02, 8.514, 4.013], [2.007, 1.419, 6.02], [2.007, 7.095, 6.02], [6.02, 1.419, 6.02], [6.02, 7.095, 6.02], [4.013, 5.676, 6.02], [4.013, 0.0, 6.02], [0.0, 5.676, 6.02], [0.0, 0.0, 6.02], [2.003, 2.901, 7.935], [6.018, 2.932, 7.955], [0.004, 9.852, 8.015], [4.003, 9.852, 8.014], [0.017, 4.287, 8.005], [3.99, 4.284, 8.003], [6.016, 8.418, 8.122], [2.003, 8.422, 8.117], [2.004, 1.464, 9.858], [6.017, 1.464, 9.857], [4.008, 0.06, 9.915], [8.026, 0.06, 9.916], [3.903, 5.463, 10.142], [0.096, 5.465, 10.146], [6.007, 6.986, 10.217], [2.007, 8.109, 10.642], [2.001, 5.957, 11.628], [7.724, 7.812, 12.191], [4.322, 7.814, 12.19], [2.004, 2.083, 12.233], [6.016, 2.056, 12.232], [4.05, 4.225, 12.304], [7.981, 4.222, 12.305], [4.004, 11.157, 12.364], [8.031, 11.157, 12.365], [8.006, 2.048, 13.662], [4.028, 2.048, 13.663], [2.003, 3.972, 13.86], [6.017, 0.069, 13.849], [2.004, 0.133, 13.834], [6.015, 4.023, 13.858], [3.905, 5.975, 13.923], [0.1, 5.971, 13.926], [2.002, 7.693, 13.965], [0.081, 9.472, 13.991], [3.925, 9.471, 13.988], [6.018, 7.717, 14.064], [6.015, 2.041, 15.762], [2.003, 2.043, 15.754], [6.017, 5.84, 15.784], [6.016, 9.601, 15.803], [8.026, 3.929, 15.786], [4.005, 3.93, 15.786], [8.023, 0.182, 15.793], [4.009, 0.18, 15.793], [2.0, 5.774, 15.913], [2.002, 9.662, 15.915], [3.986, 7.714, 15.978], [0.021, 7.713, 15.978], [2.001, 3.905, 17.749], [2.005, 0.183, 17.757], [2.002, 7.716, 17.827], [6.016, 3.914, 17.756], [6.017, 0.177, 17.76], [6.014, 7.715, 17.798], [4.013, 2.048, 17.713], [4.015, 9.646, 17.786], [4.017, 5.789, 17.785], [8.021, 2.048, 17.714], [8.016, 9.646, 17.782], [8.011, 5.79, 17.784], [1.999, 2.052, 19.703], [2.002, 9.628, 19.689], [2.002, 5.804, 19.679], [6.023, 2.047, 19.663], [6.015, 9.616, 19.692], [6.009, 5.813, 19.688], [4.01, 3.909, 19.682], [4.015, 0.185, 19.688], [4.01, 7.707, 19.695], [8.02, 3.91, 19.684], [8.026, 0.179, 19.688], [8.012, 7.714, 19.693], [2.004, 3.942, 21.616], [2.016, 0.166, 21.594], [1.993, 7.699, 21.599], [6.013, 3.941, 21.604], [6.03, 0.164, 21.596], [6.006, 7.698, 21.615], [4.023, 2.067, 21.626], [4.015, 9.604, 21.595], [4.003, 5.808, 21.612], [8.025, 2.062, 21.618], [8.02, 9.608, 21.596], [8.012, 5.811, 21.603]]}}, {"contact_face": "(110)", "contact_strains_percent": [3.8, 3.8], "area_angstrom2": 68.3, "formula": "Ge81Nb15Rh53", "electron_barrier_eV": 0.64, "hole_barrier_eV": 0.01, "interface_energy_J_per_m2": 0.03, "rough_electron_barriers_at_the_semiconductors_upper_and_lower_faces_from_the_field_in_its_middle_eV": [0.54, 0.74], "k_mesh": [4, 4, 1], "largest_force_eV_per_angstrom": 0.093, "relaxation_settled": true, "thickest_mixed_layer_angstrom": 2.6, "contact_atoms": 68, "contact_atoms_over_3.6_angstrom_from_the_semiconductors": 30, "structure_from_the_learned_potential": {"lattice_angstrom": [[4.013, 5.676, 0.0], [-8.027, 5.676, 0.0], [3.222, -0.956, 41.037]], "species": ["Rh", "Rh", "Rh", "Rh", "Rh", "Rh", "Nb", "Nb", "Rh", "Nb", "Rh", "Rh", "Ge", "Ge", "Rh", "Ge", "Rh", "Rh", "Ge", "Ge", "Rh", "Rh", "Rh", "Ge", "Rh", "Rh", "Ge", "Ge", "Ge", "Ge", "Ge", "Ge", "Ge", "Ge", "Ge", "Ge", "Ge", "Ge", "Ge", "Ge", "Ge", "Ge", "Ge", "Ge", "Ge", "Ge", "Ge", "Ge", "Ge", "Ge", "Ge", "Ge", "Ge", "Ge", "Ge", "Ge", "Ge", "Ge", "Ge", "Ge", "Ge", "Ge", "Ge", "Ge", "Ge", "Ge", "Ge", "Ge", "Ge", "Ge", "Ge", "Ge", "Ge", "Ge", "Ge", "Ge", "Ge", "Ge", "Ge", "Ge", "Ge", "Ge", "Ge", "Ge", "Ge", "Ge", "Ge", "Ge", "Ge", "Ge", "Ge", "Ge", "Ge", "Ge", "Rh", "Ge", "Rh", "Ge", "Ge", "Rh", "Ge", "Rh", "Rh", "Rh", "Ge", "Ge", "Ge", "Rh", "Rh", "Rh", "Nb", "Nb", "Nb", "Rh", "Rh", "Rh", "Rh", "Rh", "Rh", "Nb", "Nb", "Nb", "Rh", "Rh", "Rh", "Rh", "Rh", "Rh", "Rh", "Rh", "Rh", "Nb", "Nb", "Nb", "Rh", "Rh", "Rh", "Rh", "Rh", "Rh", "Rh", "Rh", "Rh", "Nb", "Nb", "Nb", "Rh", "Rh", "Rh"], "cartesian_positions_angstrom": [[-2.441, 9.971, -16.387], [0.11, 2.474, -16.375], [1.511, 7.208, -16.371], [-5.154, 9.02, -16.309], [-1.169, 6.242, -16.292], [-3.737, 5.299, -16.269], [-1.842, 3.929, -15.066], [3.564, 5.501, -15.055], [-5.849, 6.658, -15.063], [-3.196, 7.827, -14.992], [0.83, 4.772, -14.958], [-0.41, 8.641, -14.919], [0.435, 2.308, -13.969], [-0.683, 6.455, -13.838], [1.942, 7.203, -13.785], [-4.187, 5.368, -13.742], [-2.582, 9.988, -13.734], [-5.279, 8.959, -13.544], [1.588, 5.085, -12.498], [-2.439, 3.157, -12.081], [-2.067, 5.469, -12.009], [-4.707, 3.916, -11.812], [-0.029, 3.094, -11.711], [-3.682, 9.544, -11.684], [-4.208, 7.147, -11.648], [0.292, 6.891, -11.439], [-1.927, 7.763, -10.636], [-6.296, 7.521, -10.464], [-0.32, 4.943, -10.222], [-1.62, 1.561, -10.129], [-3.896, 5.34, -10.137], [-3.812, 11.274, -9.946], [-2.005, 8.425, -8.141], [-6.027, 8.468, -8.117], [-1.983, 2.798, -8.009], [-4.01, 4.2, -7.98], [-3.992, 9.874, -7.966], [-0.005, 4.208, -7.932], [-2.007, 7.095, -6.02], [-6.02, 7.095, -6.02], [2.007, 7.095, -6.02], [-4.013, 5.676, -6.02], [-8.027, 5.676, -6.02], [0.0, 5.676, -6.02], [-4.013, 4.257, -4.013], [-4.013, 9.932, -4.013], [0.0, 4.257, -4.013], [-2.007, 8.514, -4.013], [-6.02, 8.514, -4.013], [-2.007, 2.838, -4.013], [-2.007, 7.095, -2.007], [-6.02, 7.095, -2.007], [2.007, 7.095, -2.007], [-4.013, 5.676, -2.007], [-8.027, 5.676, -2.007], [0.0, 5.676, -2.007], [-4.013, 4.257, 0.0], [-4.013, 9.932, 0.0], [0.0, 4.257, 0.0], [-2.007, 8.514, 0.0], [-6.02, 8.514, 0.0], [-2.007, 2.838, 0.0], [-2.007, 7.095, 2.007], [-6.02, 7.095, 2.007], [2.007, 7.095, 2.007], [-4.013, 5.676, 2.007], [-8.027, 5.676, 2.007], [0.0, 5.676, 2.007], [-4.013, 4.257, 4.013], [-4.013, 9.932, 4.013], [0.0, 4.257, 4.013], [-2.007, 8.514, 4.013], [-6.02, 8.514, 4.013], [-2.007, 2.838, 4.013], [-2.007, 7.095, 6.02], [-6.02, 7.095, 6.02], [2.007, 7.095, 6.02], [-4.013, 5.676, 6.02], [-8.027, 5.676, 6.02], [0.0, 5.676, 6.02], [-2.046, 2.914, 7.918], [-2.017, 8.546, 7.979], [-4.029, 9.977, 8.052], [0.02, 4.236, 8.079], [-5.983, 8.478, 8.103], [-4.04, 4.301, 8.1], [-2.136, 1.472, 9.832], [-2.154, 6.982, 9.86], [0.013, 0.256, 9.906], [0.067, 5.467, 10.258], [-5.882, 7.224, 10.276], [-4.109, 5.418, 10.34], [-2.034, 3.064, 11.7], [-3.028, 8.212, 11.783], [-1.879, 5.492, 11.887], [3.383, 4.847, 11.993], [-5.432, 8.268, 12.47], [-5.463, 4.483, 12.619], [0.15, 2.397, 12.71], [0.841, 4.852, 12.707], [-0.045, 7.076, 12.753], [-3.364, 3.481, 13.802], [-7.064, 6.057, 13.814], [-1.937, 7.978, 13.987], [-1.069, 4.358, 14.25], [-4.35, 7.124, 14.266], [2.545, 5.48, 14.35], [-1.206, 2.033, 15.247], [-3.948, 9.471, 15.303], [-2.698, 5.736, 15.412], [1.374, 2.906, 15.366], [-5.32, 4.63, 15.428], [0.065, 6.802, 15.476], [-7.272, 6.242, 16.593], [-3.261, 3.336, 16.628], [-1.923, 8.078, 16.683], [-0.542, 4.359, 16.686], [-4.716, 7.19, 16.701], [2.046, 5.26, 16.714], [-3.957, 9.526, 17.992], [-1.248, 1.96, 17.999], [-2.622, 5.741, 18.052], [-5.287, 4.795, 18.009], [1.388, 2.911, 18.004], [0.077, 6.688, 18.042], [-4.618, 7.167, 19.356], [2.083, 5.265, 19.378], [-3.262, 3.384, 19.329], [-1.948, 8.101, 19.365], [-7.305, 6.211, 19.316], [-0.608, 4.322, 19.371], [1.391, 2.907, 20.68], [0.056, 6.689, 20.715], [-5.284, 4.787, 20.69], [-3.943, 9.528, 20.695], [-1.27, 1.958, 20.686], [-2.611, 5.741, 20.691], [-7.282, 6.218, 21.999], [-0.617, 4.323, 22.053], [-1.952, 8.095, 22.045], [-4.617, 7.154, 22.007], [2.083, 5.272, 22.042], [-3.286, 3.376, 22.001], [-1.234, 1.955, 23.409], [-2.623, 5.733, 23.329], [-3.968, 9.544, 23.356], [1.407, 2.922, 23.368], [0.069, 6.676, 23.388], [-5.292, 4.79, 23.376]]}, "structure_relaxed_in_r2scan": {"lattice_angstrom": [[4.013, 5.676, 0.0], [-8.027, 5.676, 0.0], [3.232, -0.952, 41.052]], "species": ["Rh", "Rh", "Rh", "Rh", "Rh", "Rh", "Nb", "Nb", "Rh", "Nb", "Rh", "Rh", "Ge", "Ge", "Rh", "Ge", "Rh", "Rh", "Ge", "Ge", "Rh", "Rh", "Rh", "Ge", "Rh", "Rh", "Ge", "Ge", "Ge", "Ge", "Ge", "Ge", "Ge", "Ge", "Ge", "Ge", "Ge", "Ge", "Ge", "Ge", "Ge", "Ge", "Ge", "Ge", "Ge", "Ge", "Ge", "Ge", "Ge", "Ge", "Ge", "Ge", "Ge", "Ge", "Ge", "Ge", "Ge", "Ge", "Ge", "Ge", "Ge", "Ge", "Ge", "Ge", "Ge", "Ge", "Ge", "Ge", "Ge", "Ge", "Ge", "Ge", "Ge", "Ge", "Ge", "Ge", "Ge", "Ge", "Ge", "Ge", "Ge", "Ge", "Ge", "Ge", "Ge", "Ge", "Ge", "Ge", "Ge", "Ge", "Ge", "Ge", "Ge", "Ge", "Rh", "Ge", "Rh", "Ge", "Ge", "Rh", "Ge", "Rh", "Rh", "Rh", "Ge", "Ge", "Ge", "Rh", "Rh", "Rh", "Nb", "Nb", "Nb", "Rh", "Rh", "Rh", "Rh", "Rh", "Rh", "Nb", "Nb", "Nb", "Rh", "Rh", "Rh", "Rh", "Rh", "Rh", "Rh", "Rh", "Rh", "Nb", "Nb", "Nb", "Rh", "Rh", "Rh", "Rh", "Rh", "Rh", "Rh", "Rh", "Rh", "Nb", "Nb", "Nb", "Rh", "Rh", "Rh"], "cartesian_positions_angstrom": [[-2.487, 9.954, -16.37], [0.11, 2.47, -16.368], [1.488, 7.197, -16.387], [-5.166, 9.01, -16.293], [-1.16, 6.253, -16.308], [-3.774, 5.291, -16.291], [-1.848, 3.959, -15.033], [3.574, 5.496, -15.029], [-5.891, 6.653, -15.082], [-3.217, 7.744, -14.996], [0.858, 4.793, -14.981], [-0.403, 8.634, -14.969], [0.406, 2.324, -13.967], [-0.694, 6.457, -13.854], [1.886, 7.204, -13.813], [-4.264, 5.316, -13.767], [-2.585, 9.919, -13.727], [-5.313, 8.955, -13.545], [1.582, 5.091, -12.496], [-2.409, 3.166, -12.106], [-2.064, 5.486, -12.016], [-4.674, 3.9, -11.79], [0.0, 3.07, -11.674], [-3.687, 9.568, -11.676], [-4.177, 7.187, -11.699], [0.31, 6.91, -11.453], [-1.91, 7.751, -10.606], [-6.257, 7.527, -10.433], [-0.311, 4.963, -10.237], [-1.604, 1.599, -10.109], [-3.891, 5.373, -10.162], [-3.818, 11.289, -9.935], [-2.009, 8.413, -8.132], [-6.023, 8.465, -8.104], [-1.998, 2.817, -7.998], [-4.027, 4.22, -7.984], [-3.988, 9.87, -7.955], [0.003, 4.208, -7.929], [-2.007, 7.095, -6.02], [-6.02, 7.095, -6.02], [2.007, 7.095, -6.02], [-4.013, 5.676, -6.02], [-8.027, 5.676, -6.02], [0.0, 5.676, -6.02], [-4.013, 4.257, -4.013], [-4.013, 9.932, -4.013], [0.0, 4.257, -4.013], [-2.007, 8.514, -4.013], [-6.02, 8.514, -4.013], [-2.007, 2.838, -4.013], [-2.007, 7.095, -2.007], [-6.02, 7.095, -2.007], [2.007, 7.095, -2.007], [-4.013, 5.676, -2.007], [-8.027, 5.676, -2.007], [0.0, 5.676, -2.007], [-4.013, 4.257, 0.0], [-4.013, 9.932, 0.0], [0.0, 4.257, 0.0], [-2.007, 8.514, 0.0], [-6.02, 8.514, 0.0], [-2.007, 2.838, 0.0], [-2.007, 7.095, 2.007], [-6.02, 7.095, 2.007], [2.007, 7.095, 2.007], [-4.013, 5.676, 2.007], [-8.027, 5.676, 2.007], [0.0, 5.676, 2.007], [-4.013, 4.257, 4.013], [-4.013, 9.932, 4.013], [0.0, 4.257, 4.013], [-2.007, 8.514, 4.013], [-6.02, 8.514, 4.013], [-2.007, 2.838, 4.013], [-2.007, 7.095, 6.02], [-6.02, 7.095, 6.02], [2.007, 7.095, 6.02], [-4.013, 5.676, 6.02], [-8.027, 5.676, 6.02], [0.0, 5.676, 6.02], [-2.029, 2.913, 7.906], [-2.004, 8.546, 7.958], [-4.021, 9.961, 8.036], [0.027, 4.233, 8.06], [-5.977, 8.475, 8.103], [-4.022, 4.296, 8.088], [-2.15, 1.433, 9.787], [-2.197, 7.043, 9.89], [0.023, 0.24, 9.897], [0.099, 5.393, 10.283], [-5.87, 7.226, 10.285], [-4.106, 5.42, 10.318], [-2.032, 3.014, 11.675], [-3.075, 8.235, 11.809], [-1.905, 5.437, 11.771], [3.322, 4.88, 11.981], [-5.454, 8.297, 12.475], [-5.466, 4.527, 12.641], [0.118, 2.425, 12.733], [0.808, 4.872, 12.712], [-0.067, 7.085, 12.735], [-3.35, 3.484, 13.782], [-7.079, 6.074, 13.839], [-1.914, 8.028, 13.993], [-1.066, 4.334, 14.264], [-4.316, 7.159, 14.255], [2.541, 5.488, 14.337], [-1.221, 2.027, 15.281], [-3.937, 9.481, 15.312], [-2.674, 5.751, 15.404], [1.378, 2.899, 15.342], [-5.306, 4.649, 15.431], [0.062, 6.764, 15.456], [-7.275, 6.236, 16.584], [-3.282, 3.346, 16.607], [-1.924, 8.084, 16.668], [-0.569, 4.365, 16.685], [-4.684, 7.176, 16.686], [2.074, 5.257, 16.7], [-3.958, 9.52, 18.009], [-1.259, 1.958, 18.018], [-2.626, 5.73, 18.05], [-5.295, 4.806, 18.013], [1.384, 2.908, 17.964], [0.076, 6.672, 18.018], [-4.636, 7.167, 19.352], [2.064, 5.25, 19.366], [-3.265, 3.378, 19.328], [-1.95, 8.095, 19.369], [-7.323, 6.229, 19.323], [-0.61, 4.324, 19.366], [1.387, 2.902, 20.684], [0.044, 6.7, 20.712], [-5.284, 4.778, 20.698], [-3.941, 9.523, 20.696], [-1.283, 1.954, 20.694], [-2.622, 5.739, 20.695], [-7.297, 6.22, 22.008], [-0.613, 4.33, 22.059], [-1.946, 8.09, 22.058], [-4.636, 7.146, 22.018], [2.071, 5.253, 22.047], [-3.296, 3.377, 22.018], [-1.242, 1.954, 23.393], [-2.633, 5.724, 23.341], [-3.97, 9.538, 23.357], [1.399, 2.922, 23.402], [0.07, 6.669, 23.385], [-5.313, 4.802, 23.382]]}}, {"contact_face": "(110)", "contact_strains_percent": [3.8, 3.8], "area_angstrom2": 45.6, "formula": "Ge55Nb8Rh30", "electron_barrier_eV": 0.7, "hole_barrier_eV": -0.04, "interface_energy_J_per_m2": 0.07, "rough_electron_barriers_at_the_semiconductors_upper_and_lower_faces_from_the_field_in_its_middle_eV": [0.94, 0.45], "k_mesh": [4, 4, 1], "largest_force_eV_per_angstrom": 0.046, "relaxation_settled": true, "thickest_mixed_layer_angstrom": 2.1, "contact_atoms": 38, "contact_atoms_over_3.6_angstrom_from_the_semiconductors": 18, "structure_from_the_learned_potential": {"lattice_angstrom": [[4.013, 5.676, 0.0], [-4.013, 5.676, 0.0], [0.458, 4.562, 39.254]], "species": ["Rh", "Rh", "Rh", "Rh", "Nb", "Nb", "Rh", "Rh", "Ge", "Ge", "Rh", "Rh", "Ge", "Rh", "Ge", "Ge", "Ge", "Ge", "Ge", "Ge", "Ge", "Ge", "Ge", "Ge", "Ge", "Ge", "Ge", "Ge", "Ge", "Ge", "Ge", "Ge", "Ge", "Ge", "Ge", "Ge", "Ge", "Ge", "Ge", "Ge", "Ge", "Ge", "Ge", "Ge", "Ge", "Ge", "Ge", "Ge", "Ge", "Ge", "Ge", "Ge", "Ge", "Ge", "Ge", "Ge", "Ge", "Ge", "Ge", "Ge", "Ge", "Ge", "Rh", "Ge", "Ge", "Rh", "Rh", "Ge", "Ge", "Rh", "Rh", "Rh", "Rh", "Nb", "Rh", "Nb", "Rh", "Rh", "Rh", "Rh", "Rh", "Nb", "Nb", "Rh", "Rh", "Rh", "Rh", "Rh", "Rh", "Nb", "Nb", "Rh", "Rh"], "cartesian_positions_angstrom": [[-1.901, 3.74, -17.598], [2.138, 3.742, -17.579], [-1.886, 6.575, -17.537], [2.108, 6.646, -17.471], [0.069, 7.921, -16.389], [0.133, 2.259, -16.346], [0.169, 5.12, -16.087], [0.033, 10.889, -15.998], [-1.932, 4.129, -15.188], [2.112, 3.931, -15.12], [-1.863, 6.682, -14.836], [2.13, 7.392, -14.584], [0.258, 6.047, -13.743], [-0.212, 8.576, -13.664], [0.087, 0.792, -13.61], [-2.202, 8.156, -12.35], [2.028, 8.515, -12.304], [0.06, 4.265, -12.046], [0.063, 10.282, -12.024], [1.987, 7.154, -10.15], [-1.984, 7.065, -10.103], [0.032, 5.646, -10.029], [3.987, 5.722, -9.905], [-2.003, 8.484, -8.066], [2.008, 8.504, -8.068], [0.013, 4.247, -8.019], [-0.009, 9.904, -7.987], [-2.007, 7.095, -6.02], [2.007, 7.095, -6.02], [-4.013, 5.676, -6.02], [0.0, 5.676, -6.02], [0.0, 9.932, -4.013], [0.0, 4.257, -4.013], [-2.007, 8.514, -4.013], [-2.007, 2.838, -4.013], [-2.007, 7.095, -2.007], [2.007, 7.095, -2.007], [-4.013, 5.676, -2.007], [0.0, 5.676, -2.007], [0.0, 9.932, 0.0], [0.0, 4.257, 0.0], [-2.007, 8.514, 0.0], [-2.007, 2.838, 0.0], [-2.007, 7.095, 2.007], [2.007, 7.095, 2.007], [-4.013, 5.676, 2.007], [0.0, 5.676, 2.007], [0.0, 9.932, 4.013], [0.0, 4.257, 4.013], [-2.007, 8.514, 4.013], [-2.007, 2.838, 4.013], [-2.007, 7.095, 6.02], [2.007, 7.095, 6.02], [-4.013, 5.676, 6.02], [0.0, 5.676, 6.02], [-1.993, 2.924, 7.898], [-0.041, 9.902, 7.974], [0.056, 4.27, 8.06], [-2.005, 8.354, 8.3], [2.011, 7.043, 9.742], [0.162, 0.146, 9.834], [-0.142, 5.735, 10.119], [-2.026, 7.301, 10.59], [-1.678, 3.262, 11.257], [2.784, 3.78, 11.448], [0.756, 10.552, 12.017], [0.484, 4.066, 12.07], [0.519, 1.576, 12.644], [0.585, 6.587, 12.701], [-1.332, 8.195, 13.532], [-1.574, 2.595, 13.592], [2.566, 5.412, 13.655], [-1.359, 5.421, 13.743], [0.557, 4.04, 14.931], [0.563, 1.146, 15.034], [0.547, 9.738, 15.029], [0.582, 6.906, 15.117], [2.582, 5.469, 16.34], [-1.444, 5.466, 16.367], [-1.443, 8.328, 16.292], [-1.426, 2.644, 16.339], [0.56, 1.228, 17.649], [0.562, 6.894, 17.683], [0.571, 4.055, 17.668], [0.568, 9.724, 17.676], [-1.442, 8.322, 18.979], [-1.438, 2.653, 19.007], [-1.432, 5.447, 19.05], [2.572, 5.449, 19.023], [0.571, 9.742, 20.332], [0.557, 4.069, 20.343], [0.571, 1.224, 20.324], [0.567, 6.896, 20.375]]}, "structure_relaxed_in_r2scan": {"lattice_angstrom": [[4.013, 5.676, 0.0], [-4.013, 5.676, 0.0], [0.446, 4.501, 39.265]], "species": ["Rh", "Rh", "Rh", "Rh", "Nb", "Nb", "Rh", "Rh", "Ge", "Ge", "Rh", "Rh", "Ge", "Rh", "Ge", "Ge", "Ge", "Ge", "Ge", "Ge", "Ge", "Ge", "Ge", "Ge", "Ge", "Ge", "Ge", "Ge", "Ge", "Ge", "Ge", "Ge", "Ge", "Ge", "Ge", "Ge", "Ge", "Ge", "Ge", "Ge", "Ge", "Ge", "Ge", "Ge", "Ge", "Ge", "Ge", "Ge", "Ge", "Ge", "Ge", "Ge", "Ge", "Ge", "Ge", "Ge", "Ge", "Ge", "Ge", "Ge", "Ge", "Ge", "Rh", "Ge", "Ge", "Rh", "Rh", "Ge", "Ge", "Rh", "Rh", "Rh", "Rh", "Nb", "Rh", "Nb", "Rh", "Rh", "Rh", "Rh", "Rh", "Nb", "Nb", "Rh", "Rh", "Rh", "Rh", "Rh", "Rh", "Nb", "Nb", "Rh", "Rh"], "cartesian_positions_angstrom": [[-1.922, 3.819, -17.555], [2.108, 3.811, -17.56], [-1.906, 6.65, -17.498], [2.088, 6.712, -17.457], [0.079, 7.99, -16.381], [0.091, 2.365, -16.33], [0.146, 5.188, -16.048], [0.028, 10.975, -16.002], [-1.97, 4.169, -15.14], [2.127, 3.968, -15.122], [-1.905, 6.806, -14.824], [2.115, 7.277, -14.675], [0.16, 6.045, -13.702], [-0.118, 8.571, -13.636], [0.073, 0.75, -13.604], [-2.121, 8.204, -12.32], [2.07, 8.382, -12.343], [0.059, 4.244, -12.027], [0.047, 10.278, -12.004], [1.996, 7.124, -10.124], [-1.976, 7.058, -10.081], [0.033, 5.625, -9.996], [4.002, 5.702, -9.875], [-2.003, 8.482, -8.057], [2.011, 8.492, -8.062], [0.008, 4.24, -8.0], [-0.002, 9.891, -7.966], [-2.007, 7.095, -6.02], [2.007, 7.095, -6.02], [-4.013, 5.676, -6.02], [0.0, 5.676, -6.02], [0.0, 9.932, -4.013], [0.0, 4.257, -4.013], [-2.007, 8.514, -4.013], [-2.007, 2.838, -4.013], [-2.007, 7.095, -2.007], [2.007, 7.095, -2.007], [-4.013, 5.676, -2.007], [0.0, 5.676, -2.007], [0.0, 9.932, 0.0], [0.0, 4.257, 0.0], [-2.007, 8.514, 0.0], [-2.007, 2.838, 0.0], [-2.007, 7.095, 2.007], [2.007, 7.095, 2.007], [-4.013, 5.676, 2.007], [0.0, 5.676, 2.007], [0.0, 9.932, 4.013], [0.0, 4.257, 4.013], [-2.007, 8.514, 4.013], [-2.007, 2.838, 4.013], [-2.007, 7.095, 6.02], [2.007, 7.095, 6.02], [-4.013, 5.676, 6.02], [0.0, 5.676, 6.02], [-1.964, 2.937, 7.872], [-0.017, 9.894, 7.971], [0.098, 4.263, 8.052], [-1.969, 8.332, 8.317], [2.054, 7.046, 9.699], [0.186, 0.126, 9.826], [-0.092, 5.742, 10.093], [-1.984, 7.267, 10.604], [-1.705, 3.244, 11.264], [2.71, 3.809, 11.453], [0.716, 10.529, 12.012], [0.417, 4.092, 12.111], [0.468, 1.568, 12.668], [0.52, 6.583, 12.735], [-1.396, 8.217, 13.537], [-1.633, 2.641, 13.6], [2.525, 5.415, 13.663], [-1.446, 5.437, 13.749], [0.505, 4.046, 14.973], [0.526, 1.148, 15.069], [0.519, 9.736, 15.065], [0.536, 6.914, 15.145], [2.544, 5.474, 16.349], [-1.48, 5.461, 16.374], [-1.474, 8.355, 16.305], [-1.463, 2.649, 16.354], [0.518, 1.226, 17.676], [0.53, 6.89, 17.709], [0.536, 4.053, 17.687], [0.528, 9.746, 17.698], [-1.483, 8.31, 19.011], [-1.462, 2.646, 19.03], [-1.471, 5.452, 19.064], [2.536, 5.465, 19.047], [0.544, 9.731, 20.348], [0.518, 4.066, 20.349], [0.538, 1.24, 20.348], [0.533, 6.894, 20.394]]}}, {"contact_face": "(100)", "contact_strains_percent": [3.8, -2.1], "area_angstrom2": 91.1, "formula": "Ge106Nb18Rh67", "electron_barrier_eV": 0.5, "hole_barrier_eV": 0.15, "interface_energy_J_per_m2": 0.25, "k_mesh": [6, 2, 1], "largest_force_eV_per_angstrom": 0.096, "relaxation_settled": true, "thickest_mixed_layer_angstrom": 0.6, "contact_atoms": 85, "contact_atoms_over_3.6_angstrom_from_the_semiconductors": 43, "structure_from_the_learned_potential": {"lattice_angstrom": [[0.0, 5.676, 0.0], [-16.053, 0.0, 0.0], [5.384, -2.745, 39.444]], "species": ["Rh", "Nb", "Rh", "Rh", "Nb", "Rh", "Nb", "Rh", "Rh", "Nb", "Nb", "Nb", "Rh", "Rh", "Rh", "Rh", "Rh", "Rh", "Rh", "Rh", "Rh", "Rh", "Rh", "Rh", "Ge", "Ge", "Ge", "Ge", "Ge", "Ge", "Ge", "Ge", "Ge", "Ge", "Ge", "Ge", "Ge", "Ge", "Ge", "Ge", "Ge", "Ge", "Ge", "Ge", "Ge", "Ge", "Ge", "Ge", "Ge", "Ge", "Ge", "Ge", "Ge", "Ge", "Ge", "Ge", "Ge", "Ge", "Ge", "Ge", "Ge", "Ge", "Ge", "Ge", "Ge", "Ge", "Ge", "Ge", "Ge", "Ge", "Ge", "Ge", "Ge", "Ge", "Ge", "Ge", "Ge", "Ge", "Ge", "Ge", "Ge", "Ge", "Ge", "Ge", "Ge", "Ge", "Ge", "Ge", "Ge", "Ge", "Ge", "Ge", "Ge", "Ge", "Ge", "Ge", "Ge", "Ge", "Ge", "Ge", "Ge", "Ge", "Ge", "Ge", "Ge", "Ge", "Ge", "Ge", "Ge", "Ge", "Ge", "Ge", "Ge", "Ge", "Ge", "Ge", "Ge", "Ge", "Ge", "Ge", "Ge", "Rh", "Ge", "Ge", "Ge", "Ge", "Ge", "Ge", "Ge", "Ge", "Ge", "Rh", "Rh", "Rh", "Rh", "Rh", "Rh", "Rh", "Rh", "Rh", "Rh", "Rh", "Rh", "Nb", "Nb", "Rh", "Nb", "Rh", "Nb", "Rh", "Nb", "Rh", "Nb", "Rh", "Rh", "Rh", "Rh", "Rh", "Rh", "Rh", "Rh", "Rh", "Rh", "Rh", "Rh", "Rh", "Rh", "Nb", "Nb", "Nb", "Nb", "Nb", "Nb", "Rh", "Rh", "Rh", "Rh", "Rh", "Rh", "Rh", "Rh", "Rh", "Rh", "Rh", "Rh", "Rh", "Rh", "Rh", "Rh", "Rh", "Rh"], "cartesian_positions_angstrom": [[-9.808, 2.214, -15.931], [-1.779, 2.219, -15.936], [-12.505, 5.03, -15.926], [-1.757, 5.049, -15.857], [-4.468, 5.05, -15.866], [-7.126, 5.05, -15.849], [-9.827, 5.045, -15.883], [-15.171, 2.216, -15.844], [-4.482, 2.221, -15.815], [-12.494, 2.217, -15.86], [-15.14, 5.035, -15.841], [-7.15, 2.218, -15.83], [-11.155, 0.784, -14.058], [-11.158, 3.621, -14.03], [-3.096, 0.801, -13.959], [-3.086, 3.642, -13.949], [-8.514, 0.819, -13.961], [-8.527, 3.625, -13.95], [-0.453, 0.79, -13.917], [-13.803, 0.752, -13.94], [-0.465, 3.59, -13.88], [-13.806, 3.664, -13.892], [-5.811, 0.786, -13.8], [-5.818, 3.69, -13.784], [-12.312, 5.034, -12.442], [-10.026, 2.208, -12.431], [-4.244, 5.049, -12.345], [-7.405, 5.049, -12.349], [-15.353, 5.02, -12.349], [-1.756, 2.19, -12.331], [-14.887, 2.203, -12.348], [-7.234, 2.247, -12.313], [-4.451, 2.263, -12.297], [-12.117, 0.093, -10.108], [-10.014, 1.389, -10.108], [-1.941, 1.318, -10.032], [-6.026, 1.59, -10.026], [-14.146, 1.546, -10.011], [-7.941, 5.669, -9.992], [-4.058, 5.705, -9.973], [-15.961, 5.588, -9.976], [-12.042, 4.311, -8.089], [-10.053, 2.827, -8.082], [-1.99, 2.798, -8.055], [-8.041, 4.238, -8.017], [-3.991, 4.238, -8.02], [-14.031, 2.887, -7.986], [0.003, 4.215, -7.982], [-6.018, 2.887, -7.978], [-14.047, 1.419, -6.02], [-10.033, 1.419, -6.02], [-6.02, 1.419, -6.02], [-2.007, 1.419, -6.02], [-12.04, 0.0, -6.02], [-8.027, 0.0, -6.02], [-4.013, 0.0, -6.02], [0.0, 0.0, -6.02], [-12.04, 4.257, -4.013], [-8.027, 4.257, -4.013], [-4.013, 4.257, -4.013], [0.0, 4.257, -4.013], [-10.033, 2.838, -4.013], [-6.02, 2.838, -4.013], [-2.007, 2.838, -4.013], [-14.047, 2.838, -4.013], [-10.033, 1.419, -2.007], [-6.02, 1.419, -2.007], [-2.007, 1.419, -2.007], [-14.047, 1.419, -2.007], [-8.027, 0.0, -2.007], [-4.013, 0.0, -2.007], [0.0, 0.0, -2.007], [-12.04, 0.0, -2.007], [-8.027, 4.257, 0.0], [-4.013, 4.257, 0.0], [0.0, 4.257, 0.0], [-12.04, 4.257, 0.0], [-6.02, 2.838, 0.0], [-2.007, 2.838, 0.0], [-14.047, 2.838, 0.0], [-10.033, 2.838, 0.0], [-6.02, 1.419, 2.007], [-2.007, 1.419, 2.007], [-14.047, 1.419, 2.007], [-10.033, 1.419, 2.007], [-4.013, 0.0, 2.007], [0.0, 0.0, 2.007], [-12.04, 0.0, 2.007], [-8.027, 0.0, 2.007], [-4.013, 4.257, 4.013], [0.0, 4.257, 4.013], [-12.04, 4.257, 4.013], [-8.027, 4.257, 4.013], [-2.007, 2.838, 4.013], [-14.047, 2.838, 4.013], [-10.033, 2.838, 4.013], [-6.02, 2.838, 4.013], [-2.007, 1.419, 6.02], [-14.047, 1.419, 6.02], [-10.033, 1.419, 6.02], [-6.02, 1.419, 6.02], [0.0, 0.0, 6.02], [-12.04, 0.0, 6.02], [-8.027, 0.0, 6.02], [-4.013, 0.0, 6.02], [-8.029, 4.204, 7.975], [-14.047, 2.884, 7.987], [-12.02, 4.23, 8.011], [-6.018, 2.862, 8.008], [-0.012, 4.251, 8.031], [-10.02, 2.804, 8.027], [-2.022, 2.835, 8.082], [-4.022, 4.301, 8.1], [-12.028, 5.675, 9.982], [-15.964, 0.024, 10.002], [-8.024, 5.513, 10.008], [-6.171, 1.498, 10.03], [-14.027, 1.595, 10.049], [-9.977, 1.363, 10.037], [-4.092, 0.107, 10.114], [-1.99, 1.418, 10.119], [-9.75, 5.075, 11.886], [-9.737, 2.566, 12.174], [-15.249, 2.325, 12.3], [-12.456, 2.324, 12.292], [-6.816, 2.276, 12.349], [-12.289, 5.108, 12.363], [-15.434, 5.117, 12.369], [-7.201, 5.09, 12.408], [-1.971, 2.27, 12.441], [-4.225, 5.098, 12.464], [-13.818, 3.756, 13.775], [-13.811, 0.86, 13.8], [-8.462, 0.977, 13.825], [-5.738, 3.729, 13.911], [-11.069, 0.935, 13.905], [-5.727, 0.841, 13.954], [-0.469, 3.695, 13.982], [-0.455, 0.899, 13.98], [-8.459, 3.738, 13.997], [-11.079, 3.747, 14.013], [-3.091, 3.688, 14.053], [-3.089, 0.858, 14.084], [-7.088, 5.176, 15.842], [-15.134, 2.295, 15.849], [-12.476, 2.307, 15.826], [-4.429, 2.294, 15.893], [-7.11, 2.3, 15.859], [-12.455, 5.192, 15.864], [-15.113, 5.131, 15.866], [-1.763, 5.126, 15.907], [-9.755, 5.194, 15.877], [-9.776, 2.283, 15.934], [-4.44, 5.106, 15.946], [-1.742, 2.29, 15.962], [-13.786, 3.727, 17.788], [-11.13, 0.896, 17.794], [-3.089, 3.712, 17.848], [-0.396, 0.879, 17.826], [-8.445, 3.73, 17.795], [-5.776, 0.881, 17.824], [-0.394, 3.716, 17.826], [-13.79, 0.886, 17.797], [-5.781, 3.716, 17.824], [-3.09, 0.873, 17.845], [-11.127, 3.736, 17.778], [-8.442, 0.893, 17.815], [-15.128, 2.31, 19.73], [-12.46, 5.14, 19.728], [-4.43, 2.302, 19.734], [-1.74, 5.137, 19.737], [-9.782, 2.323, 19.711], [-7.11, 5.136, 19.73], [-15.118, 5.139, 19.743], [-12.46, 2.31, 19.73], [-4.427, 5.134, 19.738], [-1.735, 2.297, 19.741], [-9.794, 5.144, 19.709], [-7.118, 2.304, 19.728], [-13.795, 3.725, 21.676], [-11.119, 0.887, 21.64], [-3.076, 3.722, 21.642], [-0.406, 0.888, 21.671], [-8.46, 3.726, 21.637], [-5.773, 0.881, 21.618], [-0.408, 3.724, 21.675], [-13.794, 0.891, 21.67], [-5.773, 3.72, 21.628], [-3.075, 0.881, 21.642], [-11.118, 3.727, 21.648], [-8.46, 0.88, 21.63]]}, "structure_relaxed_in_r2scan": {"lattice_angstrom": [[0.0, 5.676, 0.0], [-16.053, 0.0, 0.0], [5.375, -2.747, 39.394]], "species": ["Rh", "Nb", "Rh", "Rh", "Nb", "Rh", "Nb", "Rh", "Rh", "Nb", "Nb", "Nb", "Rh", "Rh", "Rh", "Rh", "Rh", "Rh", "Rh", "Rh", "Rh", "Rh", "Rh", "Rh", "Ge", "Ge", "Ge", "Ge", "Ge", "Ge", "Ge", "Ge", "Ge", "Ge", "Ge", "Ge", "Ge", "Ge", "Ge", "Ge", "Ge", "Ge", "Ge", "Ge", "Ge", "Ge", "Ge", "Ge", "Ge", "Ge", "Ge", "Ge", "Ge", "Ge", "Ge", "Ge", "Ge", "Ge", "Ge", "Ge", "Ge", "Ge", "Ge", "Ge", "Ge", "Ge", "Ge", "Ge", "Ge", "Ge", "Ge", "Ge", "Ge", "Ge", "Ge", "Ge", "Ge", "Ge", "Ge", "Ge", "Ge", "Ge", "Ge", "Ge", "Ge", "Ge", "Ge", "Ge", "Ge", "Ge", "Ge", "Ge", "Ge", "Ge", "Ge", "Ge", "Ge", "Ge", "Ge", "Ge", "Ge", "Ge", "Ge", "Ge", "Ge", "Ge", "Ge", "Ge", "Ge", "Ge", "Ge", "Ge", "Ge", "Ge", "Ge", "Ge", "Ge", "Ge", "Ge", "Ge", "Ge", "Rh", "Ge", "Ge", "Ge", "Ge", "Ge", "Ge", "Ge", "Ge", "Ge", "Rh", "Rh", "Rh", "Rh", "Rh", "Rh", "Rh", "Rh", "Rh", "Rh", "Rh", "Rh", "Nb", "Nb", "Rh", "Nb", "Rh", "Nb", "Rh", "Nb", "Rh", "Nb", "Rh", "Rh", "Rh", "Rh", "Rh", "Rh", "Rh", "Rh", "Rh", "Rh", "Rh", "Rh", "Rh", "Rh", "Nb", "Nb", "Nb", "Nb", "Nb", "Nb", "Rh", "Rh", "Rh", "Rh", "Rh", "Rh", "Rh", "Rh", "Rh", "Rh", "Rh", "Rh", "Rh", "Rh", "Rh", "Rh", "Rh", "Rh"], "cartesian_positions_angstrom": [[-9.794, 2.219, -15.902], [-1.772, 2.227, -15.906], [-12.49, 5.034, -15.898], [-1.741, 5.057, -15.846], [-4.443, 5.054, -15.845], [-7.121, 5.055, -15.829], [-9.82, 5.042, -15.817], [-15.158, 2.217, -15.84], [-4.463, 2.231, -15.808], [-12.466, 2.215, -15.81], [-15.141, 5.044, -15.835], [-7.136, 2.223, -15.832], [-11.139, 0.789, -14.038], [-11.144, 3.62, -14.002], [-3.092, 0.833, -13.976], [-3.087, 3.645, -13.964], [-8.489, 0.828, -13.947], [-8.502, 3.611, -13.94], [-0.42, 0.821, -13.928], [-13.797, 0.75, -13.946], [-0.43, 3.566, -13.896], [-13.802, 3.679, -13.904], [-5.795, 0.802, -13.826], [-5.806, 3.698, -13.794], [-12.294, 5.04, -12.444], [-10.016, 2.207, -12.421], [-4.212, 5.067, -12.352], [-7.406, 5.045, -12.347], [-15.434, 5.022, -12.331], [-1.729, 2.19, -12.329], [-14.811, 2.207, -12.333], [-7.173, 2.247, -12.277], [-4.412, 2.284, -12.314], [-12.132, 0.089, -10.09], [-10.012, 1.375, -10.085], [-1.974, 1.352, -10.018], [-6.101, 1.555, -10.002], [-14.166, 1.526, -9.981], [-7.962, 5.628, -9.974], [-4.096, 5.728, -9.973], [-15.994, 5.596, -9.955], [-12.047, 4.301, -8.078], [-10.057, 2.819, -8.073], [-2.009, 2.806, -8.037], [-8.049, 4.218, -7.999], [-4.009, 4.245, -8.027], [-14.044, 2.891, -7.984], [-0.012, 4.212, -7.974], [-6.027, 2.881, -7.977], [-14.047, 1.419, -6.02], [-10.033, 1.419, -6.02], [-6.02, 1.419, -6.02], [-2.007, 1.419, -6.02], [-12.04, 0.0, -6.02], [-8.027, 0.0, -6.02], [-4.013, 0.0, -6.02], [0.0, 0.0, -6.02], [-12.04, 4.257, -4.013], [-8.027, 4.257, -4.013], [-4.013, 4.257, -4.013], [0.0, 4.257, -4.013], [-10.033, 2.838, -4.013], [-6.02, 2.838, -4.013], [-2.007, 2.838, -4.013], [-14.047, 2.838, -4.013], [-10.033, 1.419, -2.007], [-6.02, 1.419, -2.007], [-2.007, 1.419, -2.007], [-14.047, 1.419, -2.007], [-8.027, 0.0, -2.007], [-4.013, 0.0, -2.007], [0.0, 0.0, -2.007], [-12.04, 0.0, -2.007], [-8.027, 4.257, 0.0], [-4.013, 4.257, 0.0], [0.0, 4.257, 0.0], [-12.04, 4.257, 0.0], [-6.02, 2.838, 0.0], [-2.007, 2.838, 0.0], [-14.047, 2.838, 0.0], [-10.033, 2.838, 0.0], [-6.02, 1.419, 2.007], [-2.007, 1.419, 2.007], [-14.047, 1.419, 2.007], [-10.033, 1.419, 2.007], [-4.013, 0.0, 2.007], [0.0, 0.0, 2.007], [-12.04, 0.0, 2.007], [-8.027, 0.0, 2.007], [-4.013, 4.257, 4.013], [0.0, 4.257, 4.013], [-12.04, 4.257, 4.013], [-8.027, 4.257, 4.013], [-2.007, 2.838, 4.013], [-14.047, 2.838, 4.013], [-10.033, 2.838, 4.013], [-6.02, 2.838, 4.013], [-2.007, 1.419, 6.02], [-14.047, 1.419, 6.02], [-10.033, 1.419, 6.02], [-6.02, 1.419, 6.02], [0.0, 0.0, 6.02], [-12.04, 0.0, 6.02], [-8.027, 0.0, 6.02], [-4.013, 0.0, 6.02], [-8.037, 4.198, 7.968], [-14.055, 2.876, 7.988], [-12.035, 4.235, 8.022], [-6.022, 2.86, 8.005], [-0.014, 4.238, 8.019], [-10.036, 2.808, 8.012], [-2.021, 2.828, 8.077], [-4.023, 4.292, 8.09], [-12.103, 5.706, 9.981], [-15.972, -0.015, 9.998], [-8.047, 5.536, 9.987], [-6.171, 1.473, 10.005], [-14.114, 1.608, 10.055], [-10.035, 1.385, 10.027], [-4.09, 0.096, 10.098], [-1.977, 1.411, 10.104], [-9.711, 5.041, 11.865], [-9.718, 2.544, 12.19], [-15.205, 2.322, 12.296], [-12.424, 2.345, 12.32], [-6.741, 2.254, 12.326], [-12.265, 5.134, 12.38], [-15.441, 5.114, 12.376], [-7.24, 5.098, 12.446], [-1.974, 2.268, 12.447], [-4.197, 5.109, 12.471], [-13.802, 3.775, 13.776], [-13.794, 0.886, 13.837], [-8.451, 1.033, 13.81], [-5.76, 3.744, 13.892], [-11.05, 0.959, 13.923], [-5.728, 0.844, 13.971], [-0.453, 3.68, 13.978], [-0.434, 0.905, 13.978], [-8.47, 3.757, 14.061], [-11.06, 3.761, 14.02], [-3.094, 3.683, 14.037], [-3.08, 0.858, 14.078], [-7.088, 5.178, 15.873], [-15.134, 2.303, 15.866], [-12.451, 2.326, 15.828], [-4.41, 2.291, 15.867], [-7.115, 2.313, 15.852], [-12.445, 5.187, 15.864], [-15.108, 5.131, 15.852], [-1.764, 5.118, 15.859], [-9.76, 5.21, 15.891], [-9.778, 2.302, 15.981], [-4.444, 5.1, 15.922], [-1.739, 2.298, 15.938], [-13.783, 3.733, 17.777], [-11.125, 0.902, 17.785], [-3.087, 3.718, 17.828], [-0.398, 0.88, 17.804], [-8.442, 3.742, 17.791], [-5.768, 0.88, 17.814], [-0.396, 3.72, 17.808], [-13.789, 0.889, 17.788], [-5.776, 3.721, 17.809], [-3.085, 0.865, 17.817], [-11.124, 3.756, 17.775], [-8.437, 0.905, 17.809], [-15.128, 2.31, 19.701], [-12.464, 5.145, 19.72], [-4.422, 2.3, 19.711], [-1.743, 5.139, 19.73], [-9.778, 2.326, 19.711], [-7.097, 5.137, 19.728], [-15.118, 5.144, 19.72], [-12.46, 2.318, 19.704], [-4.421, 5.136, 19.722], [-1.739, 2.3, 19.714], [-9.789, 5.15, 19.702], [-7.106, 2.308, 19.705], [-13.793, 3.728, 21.657], [-11.117, 0.891, 21.612], [-3.076, 3.72, 21.625], [-0.405, 0.896, 21.641], [-8.449, 3.724, 21.611], [-5.768, 0.884, 21.601], [-0.408, 3.726, 21.643], [-13.791, 0.897, 21.648], [-5.765, 3.719, 21.611], [-3.076, 0.887, 21.622], [-11.116, 3.732, 21.618], [-8.452, 0.888, 21.607]]}}], "notes_on_the_results": {"notes": ["at hole barriers under 0.02 eV the Fermi level is inside r²SCAN's own valence band, whose holes may hold the barrier up", "in 3 of its 4 cells the two crystals have mixed, so the interface isn't abrupt: the barrier there is that of the mixed layer found, and not of the contact's own crystal and face, and the interface energy includes the heat of that reaction, as far as this thin cell and short search let it go", "the search could add or remove atoms at the chemical potentials given, as if from a reservoir, and the interface energy includes what that gained; had the two crystals been their only source, with pure elements left over, the same cells would give 0.57 J/m², or less if those elements reacted in turn"]}, "run_times": ["structure search with the learned potential PET-MAD, 5 runs (93 to 191 atoms): 549 to 1,166 s each on 16 vCPUs (AMD EPYC).", "r²SCAN relaxation in our DFT code, 2 runs (191 atoms): 159 to 789 s each on 60 vCPUs (AMD EPYC, Intel Xeon).", "r²SCAN single point in our DFT code (191 atoms): 704 s on 60 vCPUs (Intel Xeon).", "r²SCAN relaxation in our DFT code, 2 runs (93 to 149 atoms): 101 to 218 s each on 16 vCPUs (AMD EPYC, Intel Xeon).", "r²SCAN single point in our DFT code, 2 runs (149 to 191 atoms): 248 to 328 s each on 60 vCPUs (AMD EPYC).", "r²SCAN single point in our DFT code (93 atoms): 125 s on 16 vCPUs (AMD EPYC)."]}